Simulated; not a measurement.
{"formula": "Ca2Au4In3", "space_group": "Cmce", "property": "Mössbauer parameters", "of": {"nucleus": "197Au"}, "method": {"name": "r²SCAN", "program": "dft", "known_error": "Those of linear gold(I) were 11 to 38% too small, and those of square-planar gold(III) up to 1.9 mm/s off, most of all where the measured one is near zero."}, "notes": ["Spin–orbit coupling is left out, which can move the gradients at and beside Au and In. In our tests it moved some heavy elements' by next to nothing, and Bi's in Bi₂Se₃ by over half.", "The line was fitted to shifts from −1.47 to +2.45 mm/s, so one outside that range may be further off."], "caution": "Some of these results are doubtful; see the notes after them.", "values": {"sites": {"Au1": {"isomer_shift_mm_per_s": null, "quadrupole_splitting_mm_per_s": 1.38, "Vzz_1e21_V_per_m2": 12.9, "asymmetry": 0.16, "Vzz_axis": "at 86° to its shortest bond (to In)"}, "Au2": {"isomer_shift_mm_per_s": null, "quadrupole_splitting_mm_per_s": 0.47, "Vzz_1e21_V_per_m2": 4.03, "asymmetry": 0.76, "Vzz_axis": "along a"}}}, "structure": {"cell": {"a": 6.135, "b": 16.891, "c": 7.837}, "sites": [["Ca", "8f", 0, 0.0996, 0.4031], ["Au", "8e", 0.25, 0.4345, 0.25], ["Au", "8f", 0, 0.1685, 0.031], ["In", "4a", 0, 0, 0], ["In", "8e", 0.25, 0.2665, 0.25]], "relaxed_in": "r²SCAN", "starting_structure": "a calculated one from the Alexandria database"}, "ground_state": {"method": "r²SCAN", "program": "dft", "energy_above_hull_meV_per_atom": 44, "magnetic_order": "none"}, "notes_on_the_results": {"notes": ["The parameters are for atoms at rest. Velocities are for the γ ray of 77.3 keV. The splitting has the sign of eQVzz, for the ground level's tabulated quadrupole moment Q of +547 mb (Stone, IAEA, INDC(NDS)-0833, 2021). A site's number counts its element's sites in the structure's order.", "At Au1 the isomer shift comes out as +3.67 mm/s.", "At Au2 the isomer shift comes out as +3.81 mm/s.", "At Au2, a coarser mesh of k-points changes the quadrupole splitting by 0.05 mm/s.", "By Löwdin's projections in the DFT code, Au1's d orbitals hold 9.69 electrons, and dxy + dx²−y² − (dxz + dyz)/2 − dz² is −0.03, with z along the axis of Vzz; Au2's d orbitals hold 9.65 electrons, and dxy + dx²−y² − (dxz + dyz)/2 − dz² is 0.00, with z along the axis of Vzz. These counts move charge from anions to cations, so they compare only between sites with like neighbours, and to about 0.03 electron. A positive imbalance makes Vzz more positive, but uneven p orbitals, which aren't counted, often outweigh it.", "The isomer shift is against a source in Pt, from the density at the nucleus by a straight line that is fitted to the measured shifts of 12 sites. It misses those by nearly a fifth of their range, so the shift isn't given as a value."]}, "run_times": {"this_property": ["r²SCAN single point with electric field gradients (18 atoms, 480 k-points): 3.4 min on 4 vCPUs (Intel Xeon).", "r²SCAN single point with electric field gradients on a coarser k-mesh as a check (18 atoms, 216 k-points): 51 s on 4 vCPUs (Intel Xeon).", "r²SCAN single point (18 atoms, 216 k-points): 38 s on 16 vCPUs (Intel Xeon).", "Together these used 27 vCPU-minutes."]}}